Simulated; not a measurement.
{"formula": "Co3Cr4(PO4)6", "space_group": "P-1", "property": "altermagnetism and spin splitting", "method": {"name": "r²SCAN+U (U = 2.3 eV on Co and 1 eV on Cr)", "program": "dft", "known_error": "Its classing of a given order agreed with a second analysis for all 137 antiferromagnets in our tests, so it is as sure as the calculated order and structure."}, "notes": ["The remaining notes are on the crystal's structure and ground state.", "In our tests on oxides, the gap in r²SCAN with a U missed measured ones by 0.5 eV on average, and was about as often too wide as too narrow.", "r²SCAN+U can choose the wrong magnetic order, or give one to a crystal that really has none."], "values": {"is_altermagnet": false, "largest_spin_moment_within_a_sphere_μB": 2.62}, "structure": {"cell": {"a": 6.296, "b": 7.875, "c": 9.274, "alpha": 105.27, "beta": 108.17, "gamma": 101.89}, "sites": [["Co", "1a", 0, 0, 0], ["Co", "2i", 0.2982, 0.814, 0.2956], ["Cr", "2i", 0.05, 0.7155, 0.5233], ["Cr", "2i", 0.3807, 0.4586, 0.1086], ["P", "2i", 0.0953, 0.5963, 0.8337], ["P", "2i", 0.22, 0.1462, 0.7655], ["P", "2i", 0.3905, 0.2352, 0.3665], ["O", "2i", 0.0083, 0.1847, 0.6544], ["O", "2i", 0.0714, 0.548, 0.6543], ["O", "2i", 0.1212, 0.7925, 0.9171], ["O", "2i", 0.1204, 0.5351, 0.16], ["O", "2i", 0.2076, 0.9467, 0.7028], ["O", "2i", 0.2205, 0.2003, 0.9399], ["O", "2i", 0.2474, 0.2875, 0.4652], ["O", "2i", 0.2657, 0.0374, 0.2373], ["O", "2i", 0.3159, 0.5428, 0.9185], ["O", "2i", 0.3709, 0.7595, 0.5087], ["O", "2i", 0.4459, 0.3699, 0.283], ["O", "2i", 0.4517, 0.2679, 0.7693]], "relaxed_in": "r²SCAN+U (U = 2.3 eV on Co and 1 eV on Cr)", "starting_structure": "a calculated one from the Materials Project"}, "ground_state": {"method": "r²SCAN+U", "program": "dft", "energy_above_hull_meV_per_atom": 0, "magnetic_order": "antiferromagnetic"}, "notes_on_the_results": {"notes": ["In the calculated order, spins are opposed in all of the Cr2–Cr2 pairs at 2.99 Å and in all of the Co2–Cr2 pairs at 3.12 Å. An element's sites are numbered as they come in the structure. The real crystal's pattern can be another.", "It isn't an altermagnet, since a translation takes one spin's atoms to the other's, which makes the two spins' bands the same at every k-point. None of the orders that were searched is one."]}}